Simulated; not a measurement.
{"formula": "CsV2MoO8", "space_group": "P-1", "property": "band gap", "method": {"name": "HSE06, without phonons or spin–orbit coupling", "program": "dft", "known_error": "In our one test on a magnet of a 4d or 5d metal HSE06's gap was about 2 eV wider than the measured one, and in 44 magnetic insulators of 3d metals it missed by 0.7 eV on average."}, "notes": ["Whether the gap is direct is judged in the zone of the magnetic cell, which is twice as large as the crystal's primitive cell and folds its bands.", "An atomic sphere holds only a third to three quarters of a 4d or 5d ion's spin.", "The remaining notes are on the crystal's structure and ground state.", "The gap in r²SCAN+U may be too narrow, but a U on Mo or W can also open a gap in a crystal that is really a metal.", "r²SCAN+U can choose the wrong magnetic order, or give one to a crystal that really has none.", "A U can give moments to a compound with one d electron that really has none, as it does the metal SrVO₃, and VO₂, whose ions really pair.", "With a U, an order of the d orbitals can distort a crystal far more than it really does."], "caution": "Some of these results are doubtful; see the notes after them.", "values": {"band_gap_eV": 1.31, "gap_type": "indirect", "least_direct_gap_eV": 1.4, "sizes_of_the_largest_moments_within_atomic_spheres_μB": {"Mo": 0.46}}, "structure": {"cell": {"a": 5.395, "b": 5.426, "c": 8.459, "alpha": 86.92, "beta": 87.64, "gamma": 62.38}, "sites": [["Cs", "1a", 0, 0, 0], ["V", "2i", 0.3588, 0.3632, 0.3074], ["Mo", "1b", 0, 0, 0.5], ["O", "2i", 0.2001, 0.2124, 0.4282], ["O", "2i", 0.2183, 0.715, 0.3436], ["O", "2i", 0.2725, 0.8064, 0.6553], ["O", "2i", 0.314, 0.3332, 0.123]], "relaxed_in": "r²SCAN+U (U = 1 eV on V and 2.7 eV on Mo)", "starting_structure": "a calculated one from the Alexandria database"}, "ground_state": {"method": "r²SCAN+U", "program": "dft", "energy_above_hull_meV_per_atom": 19, "band_gap_eV": 1.04, "magnetic_order": "antiferromagnetic"}, "notes_on_the_results": {"notes": ["HSE06 can hold up moments and open a false gap in a compound of a 4d or 5d metal that is really a metal, as many ruthenates and molybdates are.", "The remaining notes are on the crystal's structure and ground state.", "The crystal's relaxation began in space group P-3m1 with 12 atoms in the primitive cell, and didn't keep that symmetry."]}, "run_times": {"this_property": ["HSE06 single point with band energies, 2 runs (24 atoms, 24 k-points, bands at 6 k-points, spin-polarised): 69 to 84 s each on 32 vCPUs (Intel Xeon).", "PBEsol+U single point, 2 runs (24 atoms, 8 k-points, spin-polarised): 17 to 23 s each on 4 vCPUs (Intel Xeon).", "PBEsol+U search for the lowest filling of the orbitals (24 atoms, 8 k-points, spin-polarised, light settings): 3.2 min on 4 vCPUs (Intel Xeon).", "Together these used 97 vCPU-minutes."]}}